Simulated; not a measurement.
{"formula": "Ba4Ge3S9Cl2", "space_group": "P6_3", "property": "relaxed structure and ground state", "method": {"name": "r²SCAN+D4", "program": "dft", "in_general": "The crystal is relaxed with density functional theory in a plane-wave PAW code, using r²SCAN+D4, with spin. That is r²SCAN, a meta-GGA functional, with the D4 correction for dispersion forces. DFT starts from a learned potential's guess (PET-MAD or PET-OMat) where that lies near the starting structure, and from the starting structure too where the guess goes far. A few collinear magnetic orders are tried wherever a moment survives, and the relaxation keeps the starting symmetry unless such an order lowers it. All this is at 0 K, for perfectly ordered crystals, without zero-point energy, spin–orbit coupling or a Hubbard U. D4 adds an attraction between pairs of atoms, whose strength goes by their elements, their numbers of neighbours and their estimated charges, and a term for triples. For many elements the pairs' strength can change abruptly with the number of neighbours, which put steps of up to 40 meV per atom in the energies of their measured crystals as we scaled the cells. Such steps turned up with Be, Na, Mg, K, Ca, Cr, Mn, Fe, Co, Ni, Rb, Sr, Tc, Ru, Pd, In, Sn, Cs, Ba, Eu, Re, Os, Tl and Pb, though seldom with some of them. Smaller ones, of up to about 7 meV per atom, also turned up with some of the other elements, most often Mo and W."}, "notes": ["The dispersion term of r²SCAN+D4 can change abruptly with an atom's number of neighbours. As we scaled measured crystals' cells, this put steps of up to 10 meV per atom in the energies of some with Ba. We didn't check this crystal or its elements' references for such a step. One could make its cell and energy wrong."], "values": {"volume_Å3_per_atom": 28.09, "density_g_per_cm3": 3.7, "formation_energy_eV_per_atom": -1.63, "band_gap_eV": 3.09, "least_direct_gap_eV": 3.14, "magnetic_order": "none"}, "structure": {"cell": {"a": 9.826, "c": 12.092}, "sites": [["Ba", "2b", "1/3", "2/3", 0], ["Ba", "6c", 0.0766, 0.3294, 0.6829], ["Ge", "6c", 0.1155, 0.447, 0.3509], ["S", "6c", 0.0696, 0.7503, 0.9387], ["S", "6c", 0.0856, 0.4242, 0.173], ["S", "6c", 0.1159, 0.6646, 0.414], ["Cl", "2a", 0, 0, 0.2168], ["Cl", "2b", "1/3", "2/3", 0.7407]], "relaxed_in": "r²SCAN+D4", "starting_structure": "a measured one from the Crystallography Open Database", "before_relaxation": {"space_group": "P6_3", "cell": {"a": 9.82, "c": 12.054}, "sites": [["Ba", "2b", "1/3", "2/3", 0], ["Ba", "6c", 0.0785, 0.329, 0.6831], ["Ge", "6c", 0.1159, 0.4481, 0.3511], ["S", "6c", 0.0699, 0.7499, 0.9385], ["S", "6c", 0.0866, 0.4256, 0.173], ["S", "6c", 0.1166, 0.6652, 0.4149], ["Cl", "2a", 0, 0, 0.2071], ["Cl", "2b", "1/3", "2/3", 0.7396]]}}, "measured": ["Measured at an unlisted temperature: a = 9.820 Å and c = 12.054 Å (Liu et al., Dalton Transactions, 2017; COD 7041862). The relaxed volume is 0.4% larger. In the measured cell, the relaxed fractional coordinates put every atom within 0.12 Å of its measured place."], "notes_on_the_results": {"notes": ["Relaxed Ba₄Ge₃S₉Cl₂: space group P6_3, 36 atoms in the primitive cell, 28.09 Å³ per atom, 3.70 g/cm³", "Neighbours: Ba1 has 1 Cl at 3.14 Å and 6 S (3 at 3.17 and 3 at 3.19 Å) [3 more S at 4.10 Å]. Ba2 has 2 Cl at 2.96 and 3.08 Å and 7 S at 3.20 to 3.93 Å [1 more S at 4.51 Å]. Ge has 4 S (1 at 2.16, 1 at 2.17 and 2 at 2.27 Å) [GeS₄ tetrahedron, angles 103 to 114°]. S1 has 1 Ge at 2.16 Å and 3 Ba (1 at 3.17, 1 at 3.20 and 1 at 3.56 Å). S2 has 1 Ge at 2.17 Å and 4 Ba at 3.19 to 3.55 Å. S3 has 2 Ge at 2.27 Å (110° apart) and 2 Ba at 3.39 and 3.93 Å. Cl1 has 3 Ba at 2.96 Å. Cl2 has 4 Ba (3 at 3.08 and 1 at 3.14 Å). The shortest Ge–Ge distance is 3.72 Å.", "Formation energy: −1.630 eV per atom, from bcc Ba (space group Im-3m), Ge (space group Fd-3m), orthorhombic S₈ (space group Fddd) and Cl₂ molecules.", "Magnetism: no moments survive from a start with parallel spins.", "Band gap (r²SCAN+D4): 3.09 eV, indirect, from M to Γ. The least direct gap is 3.14 eV, at Γ."]}, "run_times": {"this_calculation": ["The learned potential PET-MAD, first guess at the structure, which DFT may not use (36 atoms): 14 s on 4 vCPUs (AMD EPYC).", "r²SCAN+D4 single point, 2 runs (36 atoms): 16 s (48 k-points) and 35 s (18 k-points, spin-polarised) on 16 vCPUs (AMD EPYC).", "r²SCAN+D4 relaxation (36 atoms, 18 k-points, 7 steps): 44 s on 16 vCPUs (AMD EPYC).", "r²SCAN+D4 single point with band energies, 3 runs (36 atoms, 18 k-points): from 19 s (bands at 14 k-points) to 60 s (bands at 36 k-points) on 16 vCPUs (AMD EPYC), summing to 1.8 min.", "Together these used 55 vCPU-minutes."]}}